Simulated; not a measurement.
{"formula": "CdSiSb2", "space_group": "I-42d", "property": "point defect", "of": {"defect": "Cd on Sb's site"}, "method": {"name": "r²SCAN+rVV10 supercell at one k-point, searched from several starting structures in PBEsol, corrected for its size, and set against HSE06's band edges", "program": "VASP 6.6.1, with our DFT code for the band edges and the permittivity, and pydefect 0.10.1 for the correction"}, "notes": ["Charges from +3 to −3 were calculated, in a supercell of 48 atoms whose images lie 11.6 Å apart. There, at one mean-value k-point, away from Γ, VASP relaxed 20 defect structures with PBEsol, and then, with r²SCAN+rVV10, the best at each charge that the defect held. A relaxation stops, often at its first step in the second functional, once it is predicted to gain under 4 meV more in the first or 8 meV in the second, and that gain is counted. One that runs out of steps may have up to 50 meV left. The size correction (after Kumagai and Oba) uses a static permittivity of 16.0.", "The remaining notes are on the crystal's structure and ground state.", "Without spin–orbit coupling, a narrow gap in r²SCAN+rVV10 of a compound of Sb, Te, Hg or Tl can be too wide as well as too narrow.", "With spin–orbit coupling a gap in r²SCAN+rVV10 is usually too narrow, so it needn't be nearer the real one than the gap without."], "caution": "Some of these results are doubtful; see the notes after them.", "structure": {"cell": {"a": 6.318, "c": 11.984}, "sites": [["Cd", "4a", 0, 0, 0], ["Si", "4b", 0, 0, 0.5], ["Sb", "8d", 0.2788, 0.25, 0.125]], "relaxed_in": "r²SCAN+rVV10", "starting_structure": "a calculated one from the Alexandria database"}, "values": {"host_band_gap_eV": 0.94, "stable_charges": [1, 0, -1], "transition_levels": [{"charges": "+1/0", "above_valence_band_eV": 0.35, "below_conduction_band_eV": 0.59}, {"charges": "0/-1", "above_valence_band_eV": 0.41, "below_conduction_band_eV": 0.53}], "formation_energy_with_fermi_level_at_valence_band_top_eV": {"+2": 1.74, "+1": 1.25, "0": 1.6, "-1": 2.01, "-2": 3.08, "-3": 4.67}, "formation_energy_with_fermi_level_in_mid_gap_eV": 1.54, "growth_for_these_energies": {"favours_the_defect": "most", "chemical_potentials_from_elements_at_0_K_eV": {"Cd": -0.16, "Sb": 0.0}, "in_equilibrium_with": ["the phases into which the crystal would decompose, in its place", "elemental Sb", "solid CdSb from the Materials Project"]}, "unpaired_electrons": {"+1": 0, "0": 1, "-1": 0}, "capture_of_a_carrier": {"charge_before": 0, "captures": "electron", "zero_phonon_line_eV": 0.53, "relaxation_energy_eV": 0.3, "mean_phonon_energy_meV": 13, "huang_rhys_factor": 23.2, "classical_barrier_to_nonradiative_capture_eV": 0.04, "emission_peak_if_radiative_eV": null, "emission_width_at_300_K_eV": null}}, "ground_state": {"method": "r²SCAN+rVV10", "program": "our DFT code", "energy_above_hull_meV_per_atom": 79, "magnetic_order": "none"}, "notes_on_the_results": {"notes": ["Aligned by the mean electrostatic potential, HSE06's valence-band top lies 0.16 eV below r²SCAN+rVV10's, and its conduction-band bottom 0.14 eV above r²SCAN+rVV10's, whose gap is 0.64 eV with the supercell's settings. These values leave out spin–orbit coupling, which narrows the ground state's gap by 0.14 eV. Unless it is said below, a deep level stays put while those edges move, so its depth changes by that edge's shift.", "At a charge of −1, it has 2 Si at 2.49 Å and 2 Cd at 2.78 to 2.83 Å, where Sb had 2 Si at 2.59 Å and 2 Cd at 2.80 Å, and lies 0.4 Å off the site. At a charge of 0, with one unpaired electron and 51% of the atoms' spin on two Cd, two Sb and one Si, it has 2 Si at 2.54 Å and 2 Cd at 2.81 to 3.03 Å, where Sb had 2 Si at 2.59 Å and 2 Cd at 2.80 Å. At a charge of +1, it has 2 Si at 2.55 Å and 2 Cd at 3.08 to 3.15 Å, where Sb had 2 Si at 2.59 Å and 2 Cd at 2.80 Å, and lies 0.3 Å off the site.", "These energies put the crystal 79 meV per atom above its competing phases of other formulas, so it is taken as level with them, which narrows the chemical potentials' range or fixes them.", "At a charge of 0 the defect can capture an electron from the conduction-band bottom, which frees 0.53 eV. The atoms then move, by 10.7 amu^½ Å in mass-weighted distance, and give 0.30 eV to phonons, so the emission peaks at 0.23 eV. Of that relaxation, 0.03 eV is the correction for the cell's size, mostly for the ions' polarisation beyond it. The motion and its forces are only those within the cell. By the forces that set off that motion, the phonons' mean energy is 13 meV, and so the Huang–Rhys factor is 23. That makes the band 0.15 eV wide at half its height in the cold, and 0.29 eV at 300 K. The two states' parabolas cross 0.04 eV up, which is the classical barrier to capture without light. Any error in HSE06's gap passes into these energies. Stiff modes rule the phonons' mean energy, so the Huang–Rhys factor is a lower bound. By these energies so much of what the capture frees goes to phonons that it would hardly give light, so its peak and width are only for information. In our tests in GaN, this method's emission peaks were 0.15 to 0.9 eV too low.", "With the Fermi level at the valence-band top, the formation energy is 2.38 eV at a charge of +3. By these runs that charge is never stable, and in a larger cell the defect may not keep it.", "No growth is in equilibrium with so unstable a crystal. Its own atoms' chemical potentials are on average 0.08 eV higher than those that are used, and one element's may be many times that, which would shift the formation energies, but not the levels.", "At a charge of +2 and −3, where it isn't stable, the last carriers may be the band's own, which only so small a cell holds near the defect. The charge 0 is stable by only 0.03 eV, which is within this method's error, so it may not be stable at all. Only the nearest neighbours are listed, so longer bonds may be left out."], "on_the_method": {"known_error": "This sort of defect wasn't checked systematically, but donors' levels deeper than 0.1 eV were 0.4 eV from measured ones on average, and anion vacancies' 0.6 eV; formation energies were 0.5 eV off for Schottky and Frenkel pairs, nearly all in halides, and a like calculation of neutral oxygen vacancies was 0.8 eV off."}}, "run_times": {"this_property": ["Our DFT code, r²SCAN single point, 2 runs (8 atoms): 6 s (36 k-points) and 9 s (200 k-points) on 4 vCPUs (AMD EPYC).", "Our DFT code, r²SCAN single point with band energies, 2 runs (8 atoms, 5×5×5 k-mesh): 9 s (bands at 3 k-points) and 19 s (bands at 61 k-points) on 4 vCPUs (AMD EPYC).", "Our DFT code, HSE06 single point with band energies (8 atoms, 75 k-points, bands at 2 k-points): 62 s on 16 vCPUs (AMD EPYC).", "Our DFT code, r²SCAN single point with band energies (8 atoms, 75 k-points, bands at 4 k-points): 15 s on 4 vCPUs (Intel Xeon).", "Our DFT code, r²SCAN DFPT Γ-point phonons, permittivity and Born charges with their ground state (8 atoms, 200 k-points, further k-points of its own for the field's response): 1.9 min on 16 vCPUs (Intel Xeon).", "pydefect, finite-size charge corrections, 26 runs: 2 to 3 s each on 4 vCPUs (AMD EPYC), summing to 67 s.", "Its runs, timed or not, include those on the perfect crystal, and any on an element, but not those behind its hull of competing phases."]}}